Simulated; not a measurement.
{"material": "amorphous Nb₇₈La₈Ta₈Si₆ oxide", "nominal_atomic_percent": {"La": 2.36, "Nb": 23.01, "O": 70.5, "Si": 1.77, "Ta": 2.36}, "how_its_cells_were_made": "The learned potential PET-MAD-S 1.6 cooled 6 melts of about 101 atoms (starting temperature 3300 to 3700 K) at 73 to 81 K/ps, with its pressure corrected to DFT's, to 45% of their starting temperature, and then to 300 K in a few ps. VASP, in r²SCAN+rVV10 without spin, then relaxed each glass's atoms and volume at 0 K. Springs kept the hot anions from pairing. So fast a quench leaves more disorder than a real glass has, and the composition may really crystallise or unmix.", "cell": "Number 1 of 6. One cell's values scatter about the glass's.", "atoms_in_the_cell": {"La": 3, "Nb": 23, "O": 71, "Si": 2, "Ta": 2}, "structure": {"method": "A learned potential's quench, last relaxed in r²SCAN+rVV10 by our DFT code.", "cubic_cell_side_angstrom": 11.317, "positions_angstrom": {"La": [[6.39, 8.94, 10.65], [1.53, 10.74, 1.51], [10.21, 6.68, 2.14]], "Nb": [[2.61, 7.88, 10.97], [6.72, 10.02, 7.17], [0.71, 7.3, 7.38], [10.81, 2.95, 1.72], [10.24, 8.79, 10.3], [11.03, 5.28, 10.22], [7.12, 5.38, 3.6], [3.38, 2.48, 6.45], [9.07, 1.68, 7.11], [4.98, 0.83, 9.61], [10.66, 1.11, 9.81], [2.04, 8.18, 4.13], [6.19, 11.21, 1.83], [9.07, 7.87, 5.37], [7.83, 1.73, 3.79], [9.25, 10.05, 2.2], [7.87, 5.88, 0.05], [1.53, 5.02, 4.18], [2.36, 2.74, 9.84], [4.43, 7.6, 2.33], [7.57, 3.51, 9.17], [2.97, 2.7, 1.73], [0.6, 4.17, 7.23]], "O": [[4.65, 3.62, 6.41], [5.45, 11.23, 0.08], [7.18, 3.59, 3.93], [1.87, 8.03, 5.96], [10.58, 11.23, 2.2], [3.91, 3.92, 9.66], [1.84, 3.6, 5.65], [2.14, 5.64, 7.67], [1.87, 3.49, 0.16], [3.79, 6.41, 0.8], [7.88, 9.25, 5.8], [4.51, 6.73, 7.21], [2.91, 6.18, 3.76], [0.62, 6.95, 3.61], [1.39, 9.8, 3.61], [9.79, 6.8, 10.72], [10.67, 8.14, 6.16], [0.47, 5.62, 5.83], [6.14, 6.55, 10.74], [8.98, 2.15, 9.23], [10.37, 10.78, 10.51], [8.73, 6.32, 4.08], [0.35, 3.65, 9.34], [10.32, 2.12, 0.12], [10.66, 4.65, 0.68], [4.0, 1.38, 8.09], [9.06, 1.48, 5.23], [5.17, 10.86, 3.42], [10.23, 8.83, 1.02], [3.75, 6.41, 9.75], [6.55, 8.23, 7.9], [2.65, 8.36, 1.66], [5.5, 8.89, 1.64], [8.88, 4.7, 9.93], [5.33, 10.44, 6.03], [1.13, 9.03, 10.96], [10.98, 5.78, 8.19], [9.34, 2.44, 2.72], [5.77, 10.57, 8.84], [3.54, 1.51, 10.74], [6.59, 1.64, 2.1], [7.91, 11.16, 3.26], [3.92, 9.0, 10.54], [3.72, 1.04, 5.21], [2.28, 7.93, 8.48], [8.6, 9.07, 9.66], [7.75, 10.34, 0.95], [6.58, 4.23, 10.84], [10.58, 0.79, 7.9], [3.97, 8.42, 3.94], [11.09, 8.34, 8.67], [2.72, 3.62, 3.29], [10.46, 3.2, 6.82], [1.03, 1.93, 1.99], [4.41, 3.82, 1.03], [6.35, 1.3, 4.95], [0.14, 4.4, 3.05], [9.41, 8.73, 3.56], [6.33, 2.03, 9.57], [1.15, 6.29, 10.61], [8.31, 6.76, 6.69], [3.44, 0.98, 2.02], [1.19, 1.12, 9.98], [6.33, 5.93, 5.26], [8.13, 5.1, 1.75], [5.74, 6.17, 2.62], [1.99, 2.85, 7.88], [7.93, 7.51, 0.87], [6.63, 5.1, 8.33], [7.74, 3.06, 7.3], [7.91, 0.14, 7.4]], "Si": [[5.1, 0.27, 4.86], [3.28, 6.64, 8.22]], "Ta": [[4.75, 5.06, 10.95], [6.42, 6.43, 7.09]]}}, "density": {"method": "The volume that VASP's r²SCAN+rVV10 gave after the learned potential's quench.", "known_error": "It was 4% from the measured density (root mean square) in 45 oxide glasses and dense films.", "g_per_cm3": 4.71}, "thermal_conductivity": {"method": "Calculated by the harmonic theory of Allen and Feldman, in r²SCAN+rVV10 without spin, by our plane-wave PAW DFT code. That relaxed the cell's atoms again at its volume, to 0.003 eV/Å, and found its force constants by perturbation theory, at 500 eV and Γ. They were interpolated to 4×4×4 wavevectors, with the long-ranged forces of the Born charges. A mode's diffusivity sums its couplings to the others by the heat flux, and we gave that sum's delta function a Gaussian's standard deviation of 1.1 meV, which is four spacings of the lower half of the modes. The modes have Bose–Einstein statistics, and the structure is frozen at every temperature. Anharmonicity, the long free paths of sound waves, any electrons' heat and a film's interfaces are left out.", "known_error": "It usually reads low, and it failed its check on films. For about 55 bulk oxide glasses at room temperature, it gave a median 0.8 of the measured value, and 0.65 to 1.1 for eight in ten. About a quarter of those were measured as diffusivities, which we multiplied by our own heat capacities. For 19 oxide and nitride films the median was 0.8 too, but that range was 0.5 to 1.6, and it predicted the changes between one laboratory's films no better than assuming none. In–Zn and In–Ga–Zn oxides read 0.45 to 0.75, and no oxide of Hf or Zr could be checked. Other temperatures are nearly unchecked, and the cold values can be much lower still, as Si₃N₄'s was at 100 K.", "at_300_k_w_per_m_k": 0.75, "along_x_y_and_z_at_300_k_w_per_m_k": [0.736, 0.699, 0.816], "by_temperature_w_per_m_k": {"100 K": 0.394, "150 K": 0.535, "200 K": 0.632, "250 K": 0.7, "300 K": 0.75, "400 K": 0.815, "500 K": 0.853, "600 K": 0.876}}, "dielectric_response": {"method": "Perturbation theory in r²SCAN+rVV10 by our DFT code, on a shifted 2×2×2 mesh, with the ions' part from the harmonic modes at Γ. One soft mode can dominate that part in a cell.", "known_error": "These weren't themselves checked against measurements. In 356 oxide cells both constants were a median 2% above those of a method in VASP, whose static constant erred by about 25% against measured oxides. That one was 1.6 to 1.8 times too high for five of nine films with much La or Zr, and only 0.4 to 0.6 of the four highest measured constants, those of Nb₂O₅, SrTa₂O₆, LaLuO₃ and a bismuth borate.", "electronic_dielectric_constant": 4.4, "static_dielectric_constant": 20.9, "mean_born_charges_e": {"La": 4.48, "Nb": 6.13, "O": -2.46, "Si": 3.95, "Ta": 6.19}}, "run_times": ["r²SCAN+rVV10 relaxation, perturbation theory with a field and Allen–Feldman sums in our DFT code (101 atoms): 764 s on 16 vCPUs (AMD EPYC)."]}